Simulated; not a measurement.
{"formula": "Sr2Sn2N", "space_group": "P2_1/m", "property": "relaxed structure and formation energy", "method": {"name": "r²SCAN+rVV10", "program": "dft"}, "notes": ["A learned potential took the relaxation's first steps, and DFT finished it. No distortion of lower symmetry was looked for, except any that an order of spins or orbitals brings, so the crystal may be unstable against one.", "The values with spin–orbit coupling rest on a further run, with no atom moved. All the others leave it out.", "The hull is built from a list of measured and predicted phases of these elements, in the same method. Most of those were relaxed by a learned potential and then loosely by DFT, which in a few left the potential's cell as it was.", "The states at the Fermi level are averaged over about 0.1 eV.", "A label such as Sr1 counts that element's sites, in the structure's order.", "The formation energy is relative to fcc Sr (ferromagnetic in r²SCAN+rVV10, unlike the real metal; the moments lower that metal by about 8 meV per Sr atom), grey Sn and N₂ molecules.", "Our list of phases has no other structure of this formula, so none was compared."], "values": {"formation_energy_eV_per_atom": -0.652, "energy_above_hull_meV_per_atom": 89, "cohesive_energy_eV_per_atom": 3.78, "band_gap_eV": 0.0, "states_at_fermi_level_per_eV_per_atom": 0.31, "unenhanced_sommerfeld_coefficient_mJ_per_K2_per_mol_of_atoms": 0.72, "density_g_per_cm3": 5.2, "volume_Å3_per_atom": 27.24, "magnetic_order": "none", "formation_energy_with_spin_orbit_eV_per_atom": -0.654, "band_gap_with_spin_orbit_eV": 0.0, "states_at_fermi_level_with_spin_orbit_per_eV_per_atom": 0.3, "dimensions_of_bonding": 3, "is_polar": false, "nearest_neighbours_Å": {"Sn–N": 2.1, "Sr–N": 2.45, "Sn–Sn": 2.8}, "neighbours": {"Sr1": "3 N (1 at 2.45 and 2 at 2.87 Å) and 3 Sn (1 at 3.31 and 2 at 3.34 Å)", "Sr2": "2 N at 2.76 Å (102° apart), 6 Sn at 3.45 to 3.75 Å and 1 Sr at 3.64 Å", "Sn1": "1 N at 2.10 Å, 2 Sn at 2.80 Å and 5 Sr (1 at 3.31, 2 at 3.34 and 2 at 3.45 Å)", "Sn2": "2 Sn at 2.80 Å (100° apart) and 6 Sr (1 at 3.46, 2 at 3.50 and 3 at 3.75 Å) [1 more Sr at 4.31 Å]", "N": "1 Sn at 2.10 Å and 5 Sr (1 at 2.45, 2 at 2.76 and 2 at 2.87 Å) [NSnSr₅ octahedron, uneven bonds, angles 80 to 102°]"}, "lowest_mixture_of_other_formulas": [{"formula": "Sr2SnN2", "space_group": "P4_2/mbc", "share_of_atoms": 0.5, "formation_energy_eV_per_atom": -0.78, "structure_is_by_analogy": true}, {"formula": "SrSn2", "space_group": "P6_3mc", "share_of_atoms": 0.3, "formation_energy_eV_per_atom": -0.627, "structure_is_by_analogy": true}, {"formula": "SrSn", "space_group": "Cmcm", "share_of_atoms": 0.2, "formation_energy_eV_per_atom": -0.819, "structure_is_from": "the Materials Project"}], "energy_above_that_mixture_meV_per_atom": 89}, "structure": {"cell": {"a": 7.206, "b": 4.281, "c": 9.405, "beta": 110.14}, "sites": [["Sr", "2e", 0.1845, 0.25, 0.4611], ["Sr", "2e", 0.2199, 0.25, 0.8567], ["Sn", "2e", 0.5181, 0.25, 0.2918], ["Sn", "2e", 0.7323, 0.25, 0.8385], ["N", "2e", 0.8243, 0.25, 0.3375]], "relaxed_in": "r²SCAN+rVV10", "before_relaxation": {"source": "a calculated one from the Alexandria database", "space_group": "P2_1/m", "cell": {"a": 7.298, "b": 4.321, "c": 9.544, "beta": 110.86}, "sites": [["Sr", "2e", 0.1806, 0.25, 0.458], ["Sr", "2e", 0.2277, 0.25, 0.8548], ["Sn", "2e", 0.5144, 0.25, 0.2951], ["Sn", "2e", 0.7414, 0.25, 0.8428], ["N", "2e", 0.8209, 0.25, 0.3379]]}}, "notes_on_the_results": {"notes": ["Through its 3 N, Sr1 shares edges with 3 Sr, and corners with 6 Sr (Sr–N–Sr 96 to 172°). Through its 2 N, Sr2 shares an edge with 1 Sr, and corners with 6 Sr (Sr–N–Sr 100 to 172°). That count leaves out Sn.", "No moments survive from a start with parallel spins."], "on_the_method": {"known_error": "On compounds with a large volume per atom in our tests, it missed measured formation enthalpies by 0.06 eV per atom and volumes by 1.7% on average. Its competing phases and elements may have used any of our builds. Put on one zero, their energies agreed within 0.13 meV per atom in nine of ten, but about one magnetic run in fifty ended in another state."}}, "run_times": {"relaxation_and_ground_state": ["The learned potential PET-MAD, first guess at the structure, which DFT may not use (10 atoms): 16 s on 4 vCPUs (AMD EPYC).", "r²SCAN+rVV10 single point, 2 runs (10 atoms): 15 s (36 k-points, spin-polarised) and 15 s (120 k-points, light settings) on 4 vCPUs (Intel Xeon).", "r²SCAN+rVV10 single point, 2 runs (10 atoms): 9 s (120 k-points, spin-polarised, light settings) and 10 s (320 k-points) on 16 vCPUs (AMD EPYC).", "r²SCAN+rVV10 relaxation (10 atoms, 144 k-points, 7 steps): 15 s on 16 vCPUs (Intel Xeon).", "r²SCAN+rVV10 single point with band energies (10 atoms, 168 k-points, bands at 252 k-points): 16 s on 16 vCPUs (AMD EPYC).", "r²SCAN+rVV10 single point with density of states (10 atoms, 72 k-points, 576-point k-mesh for the density of states): 10 s on 16 vCPUs (AMD EPYC).", "r²SCAN+rVV10+SOC single point with density of states (10 atoms, 72 k-points, 576-point k-mesh for the density of states): 43 s on 16 vCPUs (AMD EPYC).", "Together these used 31 vCPU-minutes."]}}